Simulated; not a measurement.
{"formula": "RhZnAl2", "space_group": "I-4m2", "property": "orbital make-up of the electronic states", "method": {"name": "r²SCAN, with Löwdin's projections of the states", "program": "our DFT code", "known_error": "In our tests on 61 crystals, our DFT code and VASP agreed within 0.05 eV on a centre and 1 point on a share nine times in ten, but another choice of orbitals often changes a share by 10 to 60% of itself, and typically moves a centre by 0.1 eV, or by 0.3 for an early metal's d and 0.7 for a metal's p."}, "notes": ["Our DFT code projects the states on free atoms' orbitals, made orthogonal by Löwdin's method, and our own script averages over energy, so counts and shares are approximate.", "A shell's centre is the mean energy of the middle 80% of its filled states, over all its element's atoms, and its marks are the means around their 10% and 90% points. Its count includes its share of the bonds, so a formally empty shell has one too.", "In our tests against measurement (in arXiv:1505.05245 and arXiv:2007.11150), r²SCAN put the d states of Zn and Cd 1.6 to 3.2 eV too high.", "Energies are from the Fermi level, and states are counted down to −12 eV, or −17 for Zn 3d and Al 3p. A shell may have gaps between its marks, so its centre is a mean and needn't be a level. Weight in a distant band can pull a mark far out, and the centre too.", "Densities of states are of both spins, and are converged to about 5%, except beside narrow peaks and in dips. Those at the Fermi level are averaged over about 0.1 eV, so beside a steep edge they take in its tail.", "The rest of the states lies in shells that aren't named, such as most elements' outer s, or in no orbital, as between the atoms. Most metals' empty p shells aren't projected on, so their neighbours' counts and shares take in part of that weight."], "values": {"filled_shells": {"Rh 4d": {"electrons_per_atom": 8.6, "centre_eV": -3.31, "lower_mark_eV": -5.5, "upper_mark_eV": -1.5}, "Zn 3d": {"electrons_per_atom": 9.9, "centre_eV": -8.32, "lower_mark_eV": -8.6, "upper_mark_eV": -7.7}, "Al 3p": {"electrons_per_atom": 2.5, "centre_eV": -4.73, "lower_mark_eV": -9.0, "upper_mark_eV": -1.2}}, "states_at_the_fermi_level_per_eV_per_atom": 0.25, "mean_states_per_eV_per_atom_in_ranges_from_the_fermi_level": {"−1.5 to 0 eV": 0.28, "−0.3 to 0 eV": 0.21, "0 to 0.3 eV": 0.27, "0 to 1.5 eV": 0.33}, "shares_at_the_fermi_level_percent": {"Al 3p": 52, "Rh 4d": 32, "Zn 3d": 1, "the rest": 15}, "states_at_the_fermi_level_per_eV_per_atom_of_its_element": {"Rh 4d": 0.32, "Zn 3d": 0.014, "Al 3p": 0.26}}, "structure": {"cell": {"a": 3.752, "c": 7.879}, "sites": [["Rh", "2a", 0, 0, 0], ["Zn", "2c", 0, 0.5, 0.25], ["Al", "2b", 0, 0, 0.5], ["Al", "2d", 0, 0.5, 0.75]], "relaxed_in": "r²SCAN", "starting_structure": "a calculated one from the Alexandria database"}, "ground_state": {"method": "r²SCAN", "program": "our DFT code", "energy_above_hull_meV_per_atom": 86, "magnetic_order": "none"}, "notes_on_the_results": {"notes": ["Within 1.5 eV of the Fermi level the density of states, per eV and atom and averaged over about 0.1 eV, is highest (0.55) at +1.05 eV. Within 1.5 eV of the Fermi level it is lowest (0.16) at +0.80 eV."]}, "run_times": {"this_property": ["Our DFT code, r²SCAN single point with density of states (4 atoms, 11×11×11 k-mesh, 19×19×19 k-mesh for the density of states): 47 s on 4 vCPUs (Intel Xeon)."]}}